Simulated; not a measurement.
{"subject": "A step of wet etching: the Si–N bond of Si(NH₂)₃–N(SiH₃)₂, attacked in water by water, helped by ethylenediamine, with 3 further water molecules", "context": "The cluster is a free molecule that stands for one site of silicon nitride, with no lattice to hold it. The etchant is met in amine etchants and strippers. Clusters and etchants are crossed systematically, so this needn't be a workable etch, and one step's rate isn't a film's etch rate.", "cluster_smiles": "N[Si:1](N)(N)[N:2]([SiH3])[SiH3]", "etchant_smiles": "[OH2:3].NCCN", "numbered_atoms": "1 is the centre, 2 leaves it, and 3 or an atom like it attacks. Protons on N, O, S and halogens are free to move, so the names are of the starting forms.", "total_charge": 0, "method": {"search": "A learned potential (OrbMol-v2), with a correction for the solvent that we fitted to DFT, searched at random for the complexes, intermediates and saddles, with protons passing directly or by way of the other molecules. It kept only paths on which the named etchant breaks the named bond, though a water may bind the centre too, and which leave the cluster's other bonds whole. So an attack by another of the molecules, on another bond or on a capping group may be faster. Most of that search ran on a quicker network that we taught to copy the potential, which then refined the lowest. All structures are closed shells, so no path by way of radicals, or of the solid's own electrons and holes, was searched.", "structures_and_vibrations": "B3LYP-D4 in PySCF, in a C-PCM continuum of water with SMD's radii (but at least 2 Å for metals), then converged the lowest candidates, followed each saddle downhill to both its ends by relaxations in short steps, and gave the vibrations, by differences of its forces. Its basis is def2-SVP on H to F, and def2-TZVP on heavier atoms without the main groups' f functions, with diffuse functions on N, chalcogens and halogens. Every structure, vibration and energy here is from DFT or beyond. ", "energies": "Final energies are single points by PySCF, in the def2-TZVPD basis with density fitting, in SMD's continuum of water at 25 °C, with SMD18's radii for Br and I and at least 2 Å for each metal. Elements past Kr have def2's scalar-relativistic core potentials, and there is no other relativity, no spin–orbit coupling and no counterpoise correction. The second continuum is C-PCM, with 1.2 times the van der Waals radii (1.32 Å for H, and at least 2.4 Å for metals) and no surface tensions. The values in a vacuum are on the same structures. There most ions with two or more negative charges don't bind their last electrons, which only the basis holds in. CCSD(T) is a composite estimate of its basis limit in a vacuum, with ωB97M-V's solvation energy added: Hartree–Fock in quadruple zeta, MP2's correlation extrapolated from triple and quadruple zeta (both by PySCF), and Psi4's DLPNO-CCSD(T) less its local MP2 in triple zeta, with its normal cut-offs, but for a tight one on pairs and looser ones on triples. The bases are jun-cc-pV(n+d)Z for H, B to F and Al to Cl, cc-pwCVnZ for the d block, and aug-cc-pwCVnZ less its highest diffuse shell for the heavier p block, with core potentials from Cu on. The d block's outer cores and the heavier p block's d shells are correlated, and other cores are frozen. On 14 small reactions of ours, the local approximation was 0.014 eV (0.6% of their mean size) from canonical CCSD(T) on average, and at most 0.04 eV (3%), and bound every complex a little too weakly.", "charges_and_bond_orders": "Charges, Wiberg's bond orders (both in intrinsic atomic orbitals) and frontier levels are ωB97M-V's in SMD. Atoms are numbered by their lines in that point's own structure, and angles are in degrees.", "free_energies": "A free energy adds to each method's energy the zero-point and thermal terms of a rigid rotor and harmonic oscillator, with Grimme's free-rotor entropy for soft modes, at 1 mol/L. Each state is the lowest arrangement that was found for it, with no symmetry number or entropy of conformers, so values are for one bond. Changes of conformer and of hydrogen bonds, the moves of protons away from an intermediate's centre or within the reactants' and products' complexes, and a metal's uptake of water are all taken to be fast.", "barriers_and_rates": "The barrier is the largest rise in free energy along the path, from the separate reactants, their complex, or any intermediate that is reached before that rise's top. B3LYP-D4, with estimated thermal terms, judges which minima off the path are so reached. But where such a minimum seemed deep enough to raise the barrier, and its way in lay within about 30 kJ/mol of that top, ωB97M-V at 25 °C settles it for all methods. Every method's barrier is along the path that is lowest by ωB97M-V, which needn't be its own lowest. Rates are Eyring's, with no tunnelling or recrossing. The continuum is that of pure water at 25 °C at every temperature, which is a rough stand-in for a hot or concentrated bath, and its own entropy is counted in the energy. Bringing molecules together costs a gas's entropy here, so a barrier from the separate reactants probably grows too fast with temperature, by roughly 15 kJ/mol in 100 K, and these rates give no reliable activation energy."}, "known_errors": "These calculations missed their check against measurements, in every method. On 31 measured rates of molecules in water, ωB97M-V's barriers are 13 kJ/mol (17%) off on average, which is over a hundredfold in rate. It orders 49 of 53 clearly different pairs of molecules' rates rightly, but its differences are about as far off as the measured ones are large. Against 19 etch rates of Si, Ge and their compounds, each taken as one site's barrier, it's 27 kJ/mol (30%) off, and orders only 16 of 21 clear pairs rightly, so it doesn't predict selectivities. Its 22 activation energies are 30 kJ/mol (51%) too low on average. No molecule tested an oxidation, fluoride's attack on Si, or any bond of Si or Ge but Si–O, and nothing tested HfO₂, ZrO₂, a low-k film or any III–V compound but AlN. For Si–N bonds, ωB97M-V's barriers are 38 kJ/mol (40%) too low on average against six etch rates of silicon nitride, and they wrongly make it faster than silica in dilute HF. Water's own path also runs in such a bath, so a barrier above water's doesn't mean that this etchant slows the step. In our own tests, three new searches in place of the one, with an earlier and less thorough way of following them up, moved 102 barriers by 4 kJ/mol (6%) on average, 13 of them by over 10, and by at most 26. Converging and vibrating the structures again in a triple-zeta basis on every atom moved 21 smaller cases' barriers by 1.2 kJ/mol (1.4%) on average, and by at most 4. The forces leave out the grid's response. Adding it, on a finer grid, moved 34 structures' free energies by 0.3 kJ/mol on average (0.4% of a typical barrier), and by at most 3.", "separate_reactants": {"about": "The zero of every level is the cluster alone at 1 mol/L, and the etchant together with its waters at 1 mol/L, each in the continuum.", "cluster": {"centre": "Si2", "centre's_charge": 1.73, "centre's_neighbours": [{"atoms": "Si2–N5", "group": "N(Si)(Si), which leaves", "length_ang": 1.753, "bond_order": 0.69, "charge": -1.33, "hydrogen_bonds_accepted": 0}, {"atoms": "Si2–N1", "group": "NH₂", "length_ang": 1.714, "bond_order": 0.82, "charge": -1.05, "hydrogen_bonds_accepted": 0, "angle_from_the_leaving_atom": 118}, {"atoms": "Si2–N3", "group": "NH₂", "length_ang": 1.719, "bond_order": 0.8, "charge": -1.04, "hydrogen_bonds_accepted": 0, "angle_from_the_leaving_atom": 104}, {"atoms": "Si2–N4", "group": "NH₂", "length_ang": 1.718, "bond_order": 0.8, "charge": -1.04, "hydrogen_bonds_accepted": 0, "angle_from_the_leaving_atom": 104}], "highest_filled_eV": -9.353, "lowest_empty_eV": 0.843}, "etchant_with_its_waters": {"molecules": "C₂H₈N₂ + 4 H₂O", "highest_filled_eV": -9.673}}, "mechanism": "associative: the centre takes a new group, and the bond breaks afterwards", "lowest_path_found": [{"point": "the reactants' complex", "molecules": "Si₃H₁₂N₄ + C₂H₈N₂ + 4 H₂O", "free_energy_at_25_C_kJ_per_mol": {"ωB97M-V": 17.4, "PBE0-D3(BJ)": 12.9, "r²SCAN-D4": 14.5, "LC-ωPBE-D3(BJ)": 17.5, "ωB97M-V in C-PCM": 23.9}, "energy_without_thermal_terms_by_ωB97M-V_kJ_per_mol": -42.4, "centre": "Si2", "centre's_charge": 1.73, "centre's_neighbours": [{"atoms": "Si2–N5", "group": "N(Si)(Si), which leaves", "length_ang": 1.744, "bond_order": 0.72, "charge": -1.33, "hydrogen_bonds_accepted": 0}, {"atoms": "Si2–N1", "group": "NH₂", "length_ang": 1.731, "bond_order": 0.78, "charge": -1.01, "hydrogen_bonds_accepted": 1, "angle_from_the_leaving_atom": 105}, {"atoms": "Si2–N3", "group": "NH₂", "length_ang": 1.712, "bond_order": 0.83, "charge": -1.04, "hydrogen_bonds_accepted": 0, "angle_from_the_leaving_atom": 107}, {"atoms": "Si2–N4", "group": "NH₂", "length_ang": 1.731, "bond_order": 0.77, "charge": -1.01, "hydrogen_bonds_accepted": 1, "angle_from_the_leaving_atom": 116}]}, {"point": "saddle 1", "what": "Between the two ends of its descents, Si2–O14 forms and H41 moves from O14 to N12.", "unstable_mode_per_cm": "855i", "that_mode_mostly_changes": ["N12–H41", "O14–H41"], "free_energy_at_25_C_kJ_per_mol": {"ωB97M-V": 69.5, "PBE0-D3(BJ)": 58.3, "r²SCAN-D4": 51.5, "LC-ωPBE-D3(BJ)": 63.4, "ωB97M-V in C-PCM": 78.5}, "energy_without_thermal_terms_by_ωB97M-V_kJ_per_mol": -4.0, "centre": "Si2", "centre's_charge": 1.69, "centre's_neighbours": [{"atoms": "Si2–N5", "group": "N(Si)(Si), which leaves", "length_ang": 1.791, "bond_order": 0.66, "charge": -1.32, "hydrogen_bonds_accepted": 0}, {"atoms": "Si2–N1", "group": "NH₂", "length_ang": 1.838, "bond_order": 0.62, "charge": -0.99, "hydrogen_bonds_accepted": 1, "angle_from_the_leaving_atom": 99}, {"atoms": "Si2–N3", "group": "NH₂", "length_ang": 1.767, "bond_order": 0.74, "charge": -0.99, "hydrogen_bonds_accepted": 1, "angle_from_the_leaving_atom": 118}, {"atoms": "Si2–N4", "group": "NH₂", "length_ang": 1.773, "bond_order": 0.72, "charge": -0.98, "hydrogen_bonds_accepted": 1, "angle_from_the_leaving_atom": 118}, {"atoms": "Si2–O14", "group": "OH₂", "length_ang": 1.895, "bond_order": 0.41, "charge": -0.8, "hydrogen_bonds_accepted": 0, "angle_from_the_leaving_atom": 87}], "other_changing_bonds": [{"atoms": "N12–H41", "length_ang": 1.306, "bond_order": 0.42}, {"atoms": "O14–H41", "length_ang": 1.199, "bond_order": 0.43}]}, {"point": "intermediate 1", "what": "an adduct", "molecules": "Si₃H₁₃N₄O⁻ + C₂H₉N₂⁺ + 3 H₂O", "free_energy_at_25_C_kJ_per_mol": {"ωB97M-V": 59.6, "PBE0-D3(BJ)": 50.8, "r²SCAN-D4": 46.9, "LC-ωPBE-D3(BJ)": 57.7, "ωB97M-V in C-PCM": 61.6}, "energy_without_thermal_terms_by_ωB97M-V_kJ_per_mol": -24.2, "centre": "Si2", "centre's_charge": 1.69, "centre's_neighbours": [{"atoms": "Si2–N5", "group": "N(Si)(Si), which leaves", "length_ang": 1.801, "bond_order": 0.64, "charge": -1.32, "hydrogen_bonds_accepted": 0}, {"atoms": "Si2–N1", "group": "NH₂", "length_ang": 1.774, "bond_order": 0.71, "charge": -0.98, "hydrogen_bonds_accepted": 1, "angle_from_the_leaving_atom": 116}, {"atoms": "Si2–N3", "group": "NH₂", "length_ang": 1.775, "bond_order": 0.73, "charge": -0.99, "hydrogen_bonds_accepted": 1, "angle_from_the_leaving_atom": 118}, {"atoms": "Si2–N4", "group": "NH₂", "length_ang": 1.854, "bond_order": 0.6, "charge": -0.99, "hydrogen_bonds_accepted": 1, "angle_from_the_leaving_atom": 97}, {"atoms": "Si2–O14", "group": "OH", "length_ang": 1.849, "bond_order": 0.47, "charge": -0.88, "hydrogen_bonds_accepted": 1, "angle_from_the_leaving_atom": 90}]}, {"point": "saddle 2", "what": "Between the two ends of its descents, H39 moves from O13 to N4.", "unstable_mode_per_cm": "1064i", "that_mode_mostly_changes": ["O13–H39", "N4–H39"], "free_energy_at_25_C_kJ_per_mol": {"ωB97M-V": 68.0, "PBE0-D3(BJ)": 60.8, "r²SCAN-D4": 50.4, "LC-ωPBE-D3(BJ)": 61.9, "ωB97M-V in C-PCM": 78.2}, "energy_without_thermal_terms_by_ωB97M-V_kJ_per_mol": -8.7, "centre": "Si2", "centre's_charge": 1.68, "centre's_neighbours": [{"atoms": "Si2–N5", "group": "N(Si)(Si), which leaves", "length_ang": 1.791, "bond_order": 0.65, "charge": -1.32, "hydrogen_bonds_accepted": 0}, {"atoms": "Si2–N1", "group": "NH₂", "length_ang": 1.738, "bond_order": 0.8, "charge": -1.03, "hydrogen_bonds_accepted": 0, "angle_from_the_leaving_atom": 118}, {"atoms": "Si2–N3", "group": "NH₂", "length_ang": 1.771, "bond_order": 0.72, "charge": -0.99, "hydrogen_bonds_accepted": 1, "angle_from_the_leaving_atom": 116}, {"atoms": "Si2–N4", "group": "NH₃", "length_ang": 1.921, "bond_order": 0.52, "charge": -0.87, "hydrogen_bonds_accepted": 0, "angle_from_the_leaving_atom": 96}, {"atoms": "Si2–O14", "group": "OH", "length_ang": 1.832, "bond_order": 0.48, "charge": -0.86, "hydrogen_bonds_accepted": 2, "angle_from_the_leaving_atom": 92}], "other_changing_bonds": [{"atoms": "N4–H39", "length_ang": 1.287, "bond_order": 0.45}, {"atoms": "O13–H39", "length_ang": 1.239, "bond_order": 0.42}]}, {"point": "intermediate 2", "what": "an adduct", "molecules": "Si₃H₁₄N₄O + C₂H₈N₂ + 3 H₂O", "free_energy_at_25_C_kJ_per_mol": {"ωB97M-V": 2.9, "PBE0-D3(BJ)": 3.4, "r²SCAN-D4": 0.2, "LC-ωPBE-D3(BJ)": 1.2, "ωB97M-V in C-PCM": 7.7}, "energy_without_thermal_terms_by_ωB97M-V_kJ_per_mol": -65.7, "centre": "Si2", "centre's_charge": 1.71, "centre's_neighbours": [{"atoms": "Si2–N5", "group": "N(Si)(Si), which leaves", "length_ang": 1.776, "bond_order": 0.65, "charge": -1.33, "hydrogen_bonds_accepted": 0}, {"atoms": "Si2–N1", "group": "NH₂", "length_ang": 1.719, "bond_order": 0.81, "charge": -1.02, "hydrogen_bonds_accepted": 0, "angle_from_the_leaving_atom": 114}, {"atoms": "Si2–N3", "group": "NH₃", "length_ang": 2.245, "bond_order": 0.28, "charge": -0.78, "hydrogen_bonds_accepted": 0, "angle_from_the_leaving_atom": 86}, {"atoms": "Si2–N4", "group": "NH₂", "length_ang": 1.745, "bond_order": 0.76, "charge": -1.0, "hydrogen_bonds_accepted": 1, "angle_from_the_leaving_atom": 117}, {"atoms": "Si2–O14", "group": "OH", "length_ang": 1.712, "bond_order": 0.63, "charge": -0.92, "hydrogen_bonds_accepted": 1, "angle_from_the_leaving_atom": 100}]}, {"point": "saddle 3", "what": "Between the two ends of its descents, Si2–N5 breaks.", "unstable_mode_per_cm": "42i", "that_mode_mostly_changes": ["Si2–N5"], "free_energy_at_25_C_kJ_per_mol": {"ωB97M-V": 79.2, "PBE0-D3(BJ)": 69.4, "r²SCAN-D4": 59.3, "LC-ωPBE-D3(BJ)": 79.3, "ωB97M-V in C-PCM": 84.2}, "energy_without_thermal_terms_by_ωB97M-V_kJ_per_mol": 15.5, "centre": "Si2", "centre's_charge": 1.79, "centre's_neighbours": [{"atoms": "Si2–N5", "group": "N(Si)(Si), which leaves", "length_ang": 3.035, "bond_order": 0.07, "charge": -1.38, "hydrogen_bonds_accepted": 1}, {"atoms": "Si2–N1", "group": "NH₂", "length_ang": 1.72, "bond_order": 0.8, "charge": -1.0, "hydrogen_bonds_accepted": 1, "angle_from_the_leaving_atom": 79}, {"atoms": "Si2–N3", "group": "NH₂", "length_ang": 1.701, "bond_order": 0.85, "charge": -1.03, "hydrogen_bonds_accepted": 0, "angle_from_the_leaving_atom": 79}, {"atoms": "Si2–N4", "group": "NH₃", "length_ang": 1.849, "bond_order": 0.55, "charge": -0.8, "hydrogen_bonds_accepted": 0, "angle_from_the_leaving_atom": 177}, {"atoms": "Si2–O14", "group": "OH", "length_ang": 1.615, "bond_order": 0.81, "charge": -0.91, "hydrogen_bonds_accepted": 1, "angle_from_the_leaving_atom": 79}]}, {"point": "the products' complex", "molecules": "SiH₆N₃O⁻ + C₂H₉N₂⁺ + Si₂H₇N + 3 H₂O", "free_energy_at_25_C_kJ_per_mol": {"ωB97M-V": -3.7, "PBE0-D3(BJ)": -13.5, "r²SCAN-D4": -17.0, "LC-ωPBE-D3(BJ)": -5.6, "ωB97M-V in C-PCM": -3.3}, "energy_without_thermal_terms_by_ωB97M-V_kJ_per_mol": -59.9, "centre": "Si2", "centre's_charge": 1.75, "centre's_neighbours": [{"atoms": "Si2–N5", "group": "NH(Si)(Si), which leaves", "length_ang": 3.713, "bond_order": 0, "charge": -1.2, "hydrogen_bonds_accepted": 0}, {"atoms": "Si2–N1", "group": "NH₂", "length_ang": 1.731, "bond_order": 0.78, "charge": -1.06, "hydrogen_bonds_accepted": 0}, {"atoms": "Si2–N3", "group": "NH₂", "length_ang": 1.726, "bond_order": 0.8, "charge": -1.06, "hydrogen_bonds_accepted": 0}, {"atoms": "Si2–N4", "group": "NH₂", "length_ang": 1.762, "bond_order": 0.69, "charge": -1.01, "hydrogen_bonds_accepted": 1}, {"atoms": "Si2–O13", "group": "O", "length_ang": 1.608, "bond_order": 0.88, "charge": -1.04, "hydrogen_bonds_accepted": 3}]}], "another_path": {"mechanism": "associative: the centre takes a new group, and the bond breaks afterwards", "points": ["the reactants' complex", "saddle 1", "intermediate 1", {"point": "saddle 4", "what": "Between the two ends of its descents, Si2–N5 breaks.", "unstable_mode_per_cm": "150i", "that_mode_mostly_changes": ["Si2–N5"], "free_energy_at_25_C_kJ_per_mol": {"ωB97M-V": 81.1, "PBE0-D3(BJ)": 75.1, "r²SCAN-D4": 70.2, "LC-ωPBE-D3(BJ)": 81.5, "ωB97M-V in C-PCM": 91.5}, "energy_without_thermal_terms_by_ωB97M-V_kJ_per_mol": 2.1, "centre": "Si2", "centre's_charge": 1.72, "centre's_neighbours": [{"atoms": "Si2–N5", "group": "N(Si)(Si), which leaves", "length_ang": 2.495, "bond_order": 0.21, "charge": -1.35, "hydrogen_bonds_accepted": 1}, {"atoms": "Si2–N1", "group": "NH₂", "length_ang": 1.746, "bond_order": 0.75, "charge": -0.98, "hydrogen_bonds_accepted": 1, "angle_from_the_leaving_atom": 84}, {"atoms": "Si2–N3", "group": "NH₂", "length_ang": 1.746, "bond_order": 0.76, "charge": -1.0, "hydrogen_bonds_accepted": 1, "angle_from_the_leaving_atom": 83}, {"atoms": "Si2–N4", "group": "NH₂", "length_ang": 1.747, "bond_order": 0.75, "charge": -1.01, "hydrogen_bonds_accepted": 1, "angle_from_the_leaving_atom": 82}, {"atoms": "Si2–O14", "group": "OH", "length_ang": 1.702, "bond_order": 0.65, "charge": -0.93, "hydrogen_bonds_accepted": 1, "angle_from_the_leaving_atom": 179}]}, "the products' complex"]}, "a_third_path": {"mechanism": "associative: the centre takes a new group, and the bond breaks afterwards", "points": ["the reactants' complex", {"point": "saddle 5", "what": "Between the two ends of its descents, Si2–O14 forms and H28 moves from O8 to N3.", "unstable_mode_per_cm": "1025i", "that_mode_mostly_changes": ["O8–H28", "N3–H28"], "free_energy_at_25_C_kJ_per_mol": {"ωB97M-V": 83.7, "PBE0-D3(BJ)": 68.8, "r²SCAN-D4": 62.0, "LC-ωPBE-D3(BJ)": 73.4, "ωB97M-V in C-PCM": 92.9}, "energy_without_thermal_terms_by_ωB97M-V_kJ_per_mol": 16.9, "centre": "Si2", "centre's_charge": 1.69, "centre's_neighbours": [{"atoms": "Si2–N5", "group": "N(Si)(Si), which leaves", "length_ang": 1.78, "bond_order": 0.65, "charge": -1.33, "hydrogen_bonds_accepted": 0}, {"atoms": "Si2–N1", "group": "NH₂", "length_ang": 1.743, "bond_order": 0.78, "charge": -0.99, "hydrogen_bonds_accepted": 1, "angle_from_the_leaving_atom": 115}, {"atoms": "Si2–N3", "group": "NH₃", "length_ang": 1.885, "bond_order": 0.54, "charge": -0.87, "hydrogen_bonds_accepted": 0, "angle_from_the_leaving_atom": 97}, {"atoms": "Si2–N4", "group": "NH₂", "length_ang": 1.743, "bond_order": 0.78, "charge": -0.99, "hydrogen_bonds_accepted": 1, "angle_from_the_leaving_atom": 116}, {"atoms": "Si2–O14", "group": "OH₂", "length_ang": 1.929, "bond_order": 0.39, "charge": -0.75, "hydrogen_bonds_accepted": 0, "angle_from_the_leaving_atom": 90}], "other_changing_bonds": [{"atoms": "N3–H28", "length_ang": 1.271, "bond_order": 0.47}, {"atoms": "O8–H28", "length_ang": 1.252, "bond_order": 0.4}]}, {"point": "intermediate 3", "what": "an adduct", "molecules": "Si₃H₁₅N₄O⁺ + C₂H₈N₂ + OH⁻ + 2 H₂O", "free_energy_at_25_C_kJ_per_mol": {"ωB97M-V": 70.9, "PBE0-D3(BJ)": 61.7, "r²SCAN-D4": 55.8, "LC-ωPBE-D3(BJ)": 61.5, "ωB97M-V in C-PCM": 80.6}, "energy_without_thermal_terms_by_ωB97M-V_kJ_per_mol": 8.8, "centre": "Si2", "centre's_charge": 1.69, "centre's_neighbours": [{"atoms": "Si2–N5", "group": "N(Si)(Si), which leaves", "length_ang": 1.775, "bond_order": 0.65, "charge": -1.33, "hydrogen_bonds_accepted": 0}, {"atoms": "Si2–N1", "group": "NH₃", "length_ang": 1.975, "bond_order": 0.44, "charge": -0.77, "hydrogen_bonds_accepted": 0, "angle_from_the_leaving_atom": 92}, {"atoms": "Si2–N3", "group": "NH₂", "length_ang": 1.722, "bond_order": 0.81, "charge": -1.02, "hydrogen_bonds_accepted": 0, "angle_from_the_leaving_atom": 113}, {"atoms": "Si2–N4", "group": "NH₂", "length_ang": 1.732, "bond_order": 0.8, "charge": -1.0, "hydrogen_bonds_accepted": 1, "angle_from_the_leaving_atom": 121}, {"atoms": "Si2–O14", "group": "OH₂", "length_ang": 1.86, "bond_order": 0.44, "charge": -0.75, "hydrogen_bonds_accepted": 0, "angle_from_the_leaving_atom": 91}]}, {"point": "saddle 6", "what": "Between the two ends of its descents, H30 moves from O14 to N9.", "unstable_mode_per_cm": "367i", "that_mode_mostly_changes": ["N9–H30", "O14–H30"], "free_energy_at_25_C_kJ_per_mol": {"ωB97M-V": 82.3, "PBE0-D3(BJ)": 67.8, "r²SCAN-D4": 61.4, "LC-ωPBE-D3(BJ)": 70.6, "ωB97M-V in C-PCM": 98.5}, "energy_without_thermal_terms_by_ωB97M-V_kJ_per_mol": 12.3, "centre": "Si2", "centre's_charge": 1.69, "centre's_neighbours": [{"atoms": "Si2–N5", "group": "N(Si)(Si), which leaves", "length_ang": 1.776, "bond_order": 0.66, "charge": -1.33, "hydrogen_bonds_accepted": 0}, {"atoms": "Si2–N1", "group": "NH₂", "length_ang": 1.741, "bond_order": 0.78, "charge": -1.0, "hydrogen_bonds_accepted": 1, "angle_from_the_leaving_atom": 115}, {"atoms": "Si2–N3", "group": "NH₃", "length_ang": 1.977, "bond_order": 0.45, "charge": -0.78, "hydrogen_bonds_accepted": 0, "angle_from_the_leaving_atom": 93}, {"atoms": "Si2–N4", "group": "NH₂", "length_ang": 1.742, "bond_order": 0.79, "charge": -0.99, "hydrogen_bonds_accepted": 1, "angle_from_the_leaving_atom": 120}, {"atoms": "Si2–O14", "group": "OH₂", "length_ang": 1.833, "bond_order": 0.47, "charge": -0.78, "hydrogen_bonds_accepted": 0, "angle_from_the_leaving_atom": 92}], "other_changing_bonds": [{"atoms": "N9–H30", "length_ang": 1.409, "bond_order": 0.33}, {"atoms": "O14–H30", "length_ang": 1.122, "bond_order": 0.52}]}, "intermediate 2", "saddle 3", "the products' complex"]}, "other_minima": [{"point": "intermediate 4", "what": "an adduct", "molecules": "Si₃H₁₄N₄O + C₂H₈N₂ + 3 H₂O", "free_energy_at_25_C_kJ_per_mol": {"ωB97M-V": -9.6, "PBE0-D3(BJ)": -10.6, "r²SCAN-D4": -17.3, "LC-ωPBE-D3(BJ)": -13.9, "ωB97M-V in C-PCM": 2.5}, "energy_without_thermal_terms_by_ωB97M-V_kJ_per_mol": -78.4, "centre": "Si2", "centre's_charge": 1.7, "centre's_neighbours": [{"atoms": "Si2–N5", "group": "N(Si)(Si), which leaves", "length_ang": 1.778, "bond_order": 0.63, "charge": -1.34, "hydrogen_bonds_accepted": 0}, {"atoms": "Si2–N1", "group": "NH₂", "length_ang": 1.722, "bond_order": 0.81, "charge": -1.02, "hydrogen_bonds_accepted": 0, "angle_from_the_leaving_atom": 114}, {"atoms": "Si2–N3", "group": "NH₃", "length_ang": 2.052, "bond_order": 0.38, "charge": -0.75, "hydrogen_bonds_accepted": 0, "angle_from_the_leaving_atom": 90}, {"atoms": "Si2–N4", "group": "NH₃", "length_ang": 1.985, "bond_order": 0.43, "charge": -0.76, "hydrogen_bonds_accepted": 0, "angle_from_the_leaving_atom": 92}, {"atoms": "Si2–O15", "group": "O", "length_ang": 1.608, "bond_order": 0.89, "charge": -1.03, "hydrogen_bonds_accepted": 3, "angle_from_the_leaving_atom": 115}]}], "ways_into_side_wells": [{"from": "intermediate 2", "to": "intermediate 4", "point": "saddle 7", "what": "Between the two ends of its descents, H21 moves from O13 to N4 and H29 moves from O15 to O13.", "unstable_mode_per_cm": "1068i", "that_mode_mostly_changes": ["N4–H21", "O13–H21"], "free_energy_at_25_C_kJ_per_mol": {"ωB97M-V": 43.4, "PBE0-D3(BJ)": 32.5, "r²SCAN-D4": 27.5, "LC-ωPBE-D3(BJ)": 35.7, "ωB97M-V in C-PCM": 50.8}, "energy_without_thermal_terms_by_ωB97M-V_kJ_per_mol": -23.8, "centre": "Si2", "centre's_charge": 1.72, "centre's_neighbours": [{"atoms": "Si2–N5", "group": "N(Si)(Si), which leaves", "length_ang": 1.773, "bond_order": 0.65, "charge": -1.34, "hydrogen_bonds_accepted": 0}, {"atoms": "Si2–N1", "group": "NH₂", "length_ang": 1.737, "bond_order": 0.79, "charge": -0.99, "hydrogen_bonds_accepted": 1, "angle_from_the_leaving_atom": 118}, {"atoms": "Si2–N3", "group": "NH₃", "length_ang": 2.019, "bond_order": 0.41, "charge": -0.75, "hydrogen_bonds_accepted": 0, "angle_from_the_leaving_atom": 91}, {"atoms": "Si2–N4", "group": "NH₂", "length_ang": 1.892, "bond_order": 0.55, "charge": -0.88, "hydrogen_bonds_accepted": 1, "angle_from_the_leaving_atom": 95}, {"atoms": "Si2–O15", "group": "OH", "length_ang": 1.682, "bond_order": 0.71, "charge": -0.89, "hydrogen_bonds_accepted": 1, "angle_from_the_leaving_atom": 114}], "other_changing_bonds": [{"atoms": "N4–H21", "length_ang": 1.288, "bond_order": 0.45}, {"atoms": "O13–H21", "length_ang": 1.226, "bond_order": 0.42}, {"atoms": "O13–H29", "length_ang": 1.733, "bond_order": 0.12}]}, {"from": "the reactants' complex", "to": "intermediate 2", "point": "saddle 8", "what": "Between the two ends of its descents, Si2–O14 forms, H41 moves from O14 to N12 and H42 moves from O15 to N1.", "unstable_mode_per_cm": "930i", "that_mode_mostly_changes": ["O15–H42", "N1–H42"], "free_energy_at_25_C_kJ_per_mol": {"ωB97M-V": 83.4, "PBE0-D3(BJ)": 70.1, "r²SCAN-D4": 62.1, "LC-ωPBE-D3(BJ)": 72.6, "ωB97M-V in C-PCM": 95.0}, "energy_without_thermal_terms_by_ωB97M-V_kJ_per_mol": 21.9, "centre": "Si2", "centre's_charge": 1.69, "centre's_neighbours": [{"atoms": "Si2–N5", "group": "N(Si)(Si), which leaves", "length_ang": 1.773, "bond_order": 0.68, "charge": -1.32, "hydrogen_bonds_accepted": 0}, {"atoms": "Si2–N1", "group": "NH₃", "length_ang": 1.899, "bond_order": 0.53, "charge": -0.86, "hydrogen_bonds_accepted": 0, "angle_from_the_leaving_atom": 97}, {"atoms": "Si2–N3", "group": "NH₂", "length_ang": 1.755, "bond_order": 0.75, "charge": -0.99, "hydrogen_bonds_accepted": 1, "angle_from_the_leaving_atom": 116}, {"atoms": "Si2–N4", "group": "NH₂", "length_ang": 1.746, "bond_order": 0.77, "charge": -1.0, "hydrogen_bonds_accepted": 1, "angle_from_the_leaving_atom": 119}, {"atoms": "Si2–O14", "group": "OH₂", "length_ang": 1.905, "bond_order": 0.4, "charge": -0.75, "hydrogen_bonds_accepted": 0, "angle_from_the_leaving_atom": 88}], "other_changing_bonds": [{"atoms": "N1–H42", "length_ang": 1.239, "bond_order": 0.49}, {"atoms": "N12–H41", "length_ang": 1.562, "bond_order": 0.23}, {"atoms": "O14–H41", "length_ang": 1.052, "bond_order": 0.61}, {"atoms": "O15–H42", "length_ang": 1.288, "bond_order": 0.38}]}, {"from": "an adduct", "to": "an adduct", "point": "saddle 9", "what": "Between the two ends of its descents, Si2–O13 forms and H41 moves from O13 to O14.", "unstable_mode_per_cm": "110i", "that_mode_mostly_changes": ["Si2–O13", "O14–H41"], "free_energy_at_25_C_kJ_per_mol": {"ωB97M-V": 87.7, "PBE0-D3(BJ)": 87.1, "r²SCAN-D4": 78.4, "LC-ωPBE-D3(BJ)": 83.1, "ωB97M-V in C-PCM": 91.6}, "energy_without_thermal_terms_by_ωB97M-V_kJ_per_mol": 15.8, "centre": "Si2", "centre's_charge": 1.69, "centre's_neighbours": [{"atoms": "Si2–N5", "group": "N(Si)(Si), which leaves", "length_ang": 1.825, "bond_order": 0.61, "charge": -1.33, "hydrogen_bonds_accepted": 0}, {"atoms": "Si2–N1", "group": "NH₃", "length_ang": 1.951, "bond_order": 0.47, "charge": -0.75, "hydrogen_bonds_accepted": 0, "angle_from_the_leaving_atom": 93}, {"atoms": "Si2–N3", "group": "NH₂", "length_ang": 1.78, "bond_order": 0.73, "charge": -1.03, "hydrogen_bonds_accepted": 0, "angle_from_the_leaving_atom": 102}, {"atoms": "Si2–N4", "group": "NH₃", "length_ang": 1.932, "bond_order": 0.5, "charge": -0.77, "hydrogen_bonds_accepted": 0, "angle_from_the_leaving_atom": 95}, {"atoms": "Si2–O13", "group": "OH₂", "length_ang": 2.219, "bond_order": 0.25, "charge": -0.78, "hydrogen_bonds_accepted": 0, "angle_from_the_leaving_atom": 169}, {"atoms": "Si2–O15", "group": "OH", "length_ang": 1.739, "bond_order": 0.6, "charge": -0.92, "hydrogen_bonds_accepted": 0, "angle_from_the_leaving_atom": 95}], "other_changing_bonds": [{"atoms": "O13–H41", "length_ang": 1.066, "bond_order": 0.59}, {"atoms": "O14–H41", "length_ang": 1.427, "bond_order": 0.27}]}], "net_reaction": {"about": "That bond's reaction with the neutral reagent, between separate molecules in the continuum with no explicit water, each at 1 mol/L but for water, which is pure. Against eight measured equilibria, ωB97M-V's net reactions are 28 kJ/mol (109%) too favourable for the four in which HF replaces a borate's OH, and 6 (47%) off on average for the rest.", "smiles": "N[Si](N)(N)N([SiH3])[SiH3] + O >> N[Si](N)(N)O + [SiH3]N[SiH3]", "free_energy_at_25_C_kJ_per_mol": {"ωB97M-V": -39.8, "PBE0-D3(BJ)": -35.9, "r²SCAN-D4": -43.0, "LC-ωPBE-D3(BJ)": -33.3, "CCSD(T)": -39.8, "ωB97M-V in C-PCM": -43.4}, "energy_without_thermal_terms_by_ωB97M-V_kJ_per_mol": -16.6}, "other_saddles_or_held_points": {"about": "These are the structures' own B3LYP-D4 energies, with no thermal terms, above the reactants' complex. None is on the paths above.", "list": [{"between": ["an adduct", "an adduct"], "is_a_saddle": true, "energy_kJ_per_mol": 1.4, "changing_bonds_ang": ["N–H 1.29", "O–H 1.23"]}, {"between": ["intermediate 2", "an adduct"], "is_a_saddle": true, "energy_kJ_per_mol": 17.5, "changing_bonds_ang": ["N–H 1.30", "O–H 1.22"]}, {"between": ["intermediate 1", "an adduct"], "is_a_saddle": true, "energy_kJ_per_mol": 41.3, "changing_bonds_ang": ["Si–O 1.94", "N–H 1.37", "O–H 1.15"]}, {"between": ["the reactants' complex", "a side reaction's product"], "is_a_saddle": true, "energy_kJ_per_mol": 43.8, "changing_bonds_ang": ["Si–O 1.90", "Si–O 2.75", "N–H 1.31", "O–H 1.20"]}, {"between": ["the products' complex", "an adduct"], "is_a_saddle": true, "energy_kJ_per_mol": 46.8, "changing_bonds_ang": ["Si–N 2.67"]}, {"between": ["intermediate 3", "an adduct"], "is_a_saddle": true, "energy_kJ_per_mol": 63.8, "changing_bonds_ang": ["N–H 1.30", "O–H 1.22"]}, {"between": ["intermediate 4", "a side reaction's product"], "is_a_saddle": true, "energy_kJ_per_mol": 67.4, "changing_bonds_ang": ["N–Si 2.98", "Si–O 2.54"]}, {"between": ["an adduct", "a side reaction's product"], "is_a_saddle": true, "energy_kJ_per_mol": 69.6, "changing_bonds_ang": ["N–Si 2.95", "Si–O 2.65", "O–H 1.41", "O–H 1.08"]}]}, "starts_in_the_search": 9548, "series": ["Si–N(SiH₃)₂, with NH₂ or OH on the centre, in which what changes is the number of OH groups on the centre", "Si–N(SiH₃)₂, with NH₂ or F on the centre, in which what changes is the number of F groups on the centre", "Si(NH₂)₃ bound to N, in which what changes is the group that leaves", "Si(NH₂)₃ bound to SiH₃ through a bridge, in which what changes is the bridge", "Si(NH₂)₃–N(SiH₃)₂ with each etchant"], "structures_ang": {"the separate cluster": ["N 1.807 -1.118 0.863", "Si 0.476 -0.040 0.820", "N 1.180 1.517 1.002", "N -0.638 -0.689 1.956", "N -0.447 0.081 -0.665", "Si -1.771 -1.019 -0.920", "Si 0.114 1.170 -1.901", "H 1.645 -2.122 0.871", "H 2.655 -0.896 0.346", "H 0.599 2.352 0.958", "H 1.931 1.647 1.678", "H -1.552 -0.261 2.090", "H -0.289 -1.055 2.839", "H -2.937 -0.713 -0.053", "H -2.219 -0.906 -2.331", "H -1.373 -2.428 -0.673", "H -0.627 0.890 -3.157", "H -0.118 2.595 -1.552", "H 1.563 0.993 -2.170"], "the reactants' complex": ["N 1.092 -0.631 0.973", "Si -0.213 0.151 1.798", "N -0.755 1.701 1.317", "N -1.577 -0.880 1.530", "N 0.332 0.300 3.447", "Si -0.225 1.645 4.405", "Si 1.283 -0.991 4.132", "O -0.446 -2.433 -2.099", "N 1.424 -0.965 -3.549", "C 1.862 0.258 -2.858", "C 0.681 1.048 -2.299", "N -0.265 1.591 -3.282", "O -2.464 -0.730 -1.149", "O -2.326 2.045 -1.572", "O 0.574 -3.431 0.293", "H 1.009 -0.702 -0.041", "H 2.036 -0.308 1.189", "H 0.213 -3.117 -0.571", "H -0.136 2.506 1.397", "H -2.438 -0.619 2.010", "H -1.420 -1.880 1.657", "H 0.273 2.943 3.885", "H -1.707 1.709 4.465", "H 0.292 1.477 5.785", "H 0.742 -2.309 3.720", "H 1.242 -0.898 5.611", "H 2.704 -0.926 3.704", "H 0.234 -1.902 -2.610", "H -1.139 -1.784 -1.837", "H 2.232 -1.547 -3.777", "H 0.991 -0.734 -4.446", "H 2.470 0.914 -3.511", "H 2.502 -0.040 -2.012", "H 0.110 0.401 -1.617", "H 1.067 1.886 -1.697", "H -1.330 1.786 0.479", "H 0.183 2.293 -3.874", "H -2.466 0.235 -1.340", "H -2.160 -0.786 -0.204", "H -3.092 2.455 -2.001", "H -1.608 2.004 -2.283", "H 0.832 -2.595 0.737", "H -0.613 0.859 -3.904"], "saddle 1": ["N 2.359 1.806 -0.406", "Si 0.896 0.895 0.232", "N -0.187 2.173 -0.329", "N 1.318 -0.522 -0.746", "N 1.330 0.876 1.969", "Si 0.090 0.927 3.175", "Si 2.991 0.875 2.436", "O -0.894 1.775 -3.019", "N -2.644 -0.873 -0.921", "C -2.509 -2.330 -0.756", "C -2.375 -2.751 0.707", "N -1.044 -2.427 1.276", "O 0.051 -0.836 -3.187", "O -0.686 -0.023 0.732", "O 1.968 2.390 -3.091", "H 2.523 2.721 0.017", "H 3.253 1.316 -0.403", "H 0.233 3.090 -0.471", "H -1.067 2.284 0.170", "H 1.049 -1.428 -0.369", "H 2.289 -0.581 -1.052", "H -1.004 1.871 2.840", "H 0.709 1.435 4.435", "H -0.512 -0.387 3.526", "H 3.105 0.365 3.829", "H 3.803 -0.023 1.574", "H 3.641 2.215 2.417", "H -0.704 1.894 -2.046", "H -0.679 0.828 -3.176", "H -1.402 -0.092 0.029", "H -3.570 -0.571 -0.610", "H -3.368 -2.876 -1.183", "H -1.615 -2.661 -1.310", "H -2.561 -3.833 0.787", "H -3.135 -2.237 1.317", "H -0.324 -3.019 0.852", "H -2.577 -0.623 -1.909", "H 0.487 -0.715 -2.287", "H -0.587 -1.554 -3.062", "H -1.026 -2.622 2.281", "H -0.748 -1.172 1.066", "H 2.115 2.173 -2.118", "H 1.009 2.246 -3.214"], "intermediate 1": ["N -0.690 0.803 0.297", "Si 0.874 0.465 1.062", "N 2.141 -0.582 0.390", "N 0.130 -1.003 1.914", "N 1.260 1.415 2.543", "Si 1.226 3.140 2.453", "Si 1.600 0.614 4.030", "O 1.181 -2.440 -1.513", "N -0.610 -0.277 -2.291", "C -1.892 -0.302 -3.036", "C -3.053 -0.810 -2.195", "N -2.833 -2.173 -1.700", "O -0.910 -2.937 0.223", "O 1.508 1.847 0.010", "O 1.405 1.717 -2.652", "H -0.868 1.775 0.049", "H -1.512 0.421 0.759", "H 2.971 -0.130 0.012", "H 2.436 -1.366 0.970", "H -0.627 -0.780 2.562", "H 0.769 -1.618 2.418", "H 2.447 3.772 1.879", "H 1.118 3.669 3.844", "H 0.046 3.663 1.720", "H 2.338 1.541 4.931", "H 0.397 0.162 4.784", "H 2.466 -0.578 3.831", "H 0.466 -2.800 -0.935", "H 1.574 -1.736 -0.925", "H -0.720 0.091 -1.291", "H 0.081 0.368 -2.720", "H -2.109 0.725 -3.363", "H -1.755 -0.921 -3.936", "H -3.962 -0.723 -2.818", "H -3.194 -0.146 -1.327", "H -2.725 -2.819 -2.487", "H -0.147 -1.200 -2.212", "H -1.572 -2.560 -0.417", "H -0.588 -2.180 0.808", "H -3.662 -2.489 -1.194", "H 2.454 2.002 0.139", "H 1.425 1.794 -1.651", "H 1.116 2.585 -2.968"], "saddle 2": ["N -1.609 0.578 -0.473", "Si -0.985 -0.270 0.910", "N -0.080 -1.791 0.854", "N -2.607 -1.298 0.935", "N -1.207 0.463 2.530", "Si -0.632 2.078 2.770", "Si -1.945 -0.385 3.838", "O -0.410 -2.554 -1.829", "N 1.083 -0.140 -2.012", "C 2.494 -0.430 -2.379", "C 3.450 0.666 -1.935", "N 3.066 1.981 -2.463", "O -3.047 -2.290 -1.345", "O 0.567 0.659 0.623", "O 1.088 3.032 -0.724", "H -1.196 1.450 -0.785", "H -2.585 0.516 -0.743", "H 0.914 -1.754 1.071", "H -0.483 -2.603 1.319", "H -3.426 -0.727 1.156", "H -2.624 -2.075 1.599", "H 0.825 2.183 3.053", "H -1.325 2.637 3.966", "H -0.951 2.971 1.631", "H -1.459 0.159 5.133", "H -3.432 -0.290 3.856", "H -1.604 -1.831 3.796", "H -1.408 -2.497 -1.798", "H -0.194 -2.385 -0.871", "H 0.984 0.149 -1.005", "H 0.475 -0.982 -2.140", "H 2.770 -1.379 -1.900", "H 2.530 -0.572 -3.470", "H 4.463 0.354 -2.248", "H 3.455 0.724 -0.834", "H 3.013 1.956 -3.484", "H 0.692 0.621 -2.577", "H -3.498 -3.136 -1.213", "H -2.842 -1.822 -0.216", "H 3.790 2.666 -2.237", "H 1.289 0.434 1.225", "H 0.875 2.240 -0.179", "H 1.726 2.691 -1.403"], "intermediate 2": ["N -0.055 -1.836 -0.250", "Si 1.208 -0.702 -0.523", "N 2.496 -2.530 -0.336", "N 2.111 -0.522 -2.006", "N 2.003 -0.151 0.966", "Si 1.458 -0.795 2.473", "Si 3.294 0.986 0.823", "O -3.898 -0.770 -1.328", "N -0.611 2.463 1.076", "C -1.623 1.979 2.030", "C -2.524 0.919 1.400", "N -3.301 1.367 0.236", "O 0.191 -1.488 -3.952", "O 0.206 0.647 -0.853", "O -1.678 0.238 -2.758", "H -1.020 -1.551 -0.385", "H 0.046 -2.842 -0.191", "H 2.296 -3.060 0.515", "H 3.484 -2.273 -0.287", "H 2.129 0.412 -2.409", "H 3.001 -0.988 -2.161", "H 1.654 -2.268 2.560", "H 0.023 -0.535 2.737", "H 2.245 -0.175 3.570", "H 3.640 1.527 2.161", "H 4.526 0.377 0.249", "H 2.927 2.123 -0.060", "H 2.397 -3.182 -1.119", "H -3.679 -1.563 -0.817", "H -0.052 1.240 -0.091", "H 0.173 2.885 1.573", "H -1.100 1.522 2.883", "H -2.243 2.803 2.432", "H -3.230 0.546 2.160", "H -1.904 0.063 1.090", "H -4.006 2.053 0.515", "H -0.998 3.203 0.487", "H -3.775 0.004 -0.686", "H -0.564 -0.948 -3.624", "H 0.913 -1.244 -3.322", "H -2.696 1.832 -0.444", "H -2.441 -0.188 -2.308", "H -1.025 0.423 -2.030"], "saddle 3": ["N -0.828 -0.362 -2.260", "Si -0.885 -0.271 -0.543", "N -1.410 -1.542 0.459", "N -2.308 0.883 -0.298", "N 1.349 -2.285 -0.955", "Si 0.729 -3.690 -1.628", "Si 2.265 -2.088 0.441", "O 2.643 -0.863 -2.861", "N 0.674 1.580 2.371", "C -0.334 2.640 2.576", "C -1.596 2.120 3.250", "N -2.254 1.043 2.496", "O 0.062 2.168 -3.271", "O 0.380 0.572 0.003", "O 2.328 1.601 -1.644", "H -0.091 -0.964 -2.626", "H -1.706 -0.612 -2.717", "H -0.876 -2.407 0.479", "H 0.754 0.989 3.203", "H -3.216 0.515 -0.606", "H -2.170 1.776 -0.783", "H -0.449 -4.282 -0.906", "H 0.238 -3.449 -3.022", "H 1.694 -4.837 -1.745", "H 3.206 -3.225 0.733", "H 3.138 -0.877 0.379", "H 1.481 -1.939 1.711", "H 2.072 -0.868 -3.643", "H 2.138 -1.412 -2.160", "H 1.596 2.001 2.238", "H -2.406 -1.726 0.563", "H 0.067 3.459 3.198", "H -0.583 3.067 1.590", "H -2.302 2.960 3.337", "H -1.348 1.801 4.281", "H -2.381 1.086 0.757", "H -1.738 0.165 2.598", "H 0.918 2.160 -2.791", "H -0.337 1.312 -2.978", "H 0.466 0.875 1.005", "H -3.179 0.863 2.890", "H 2.539 0.769 -2.132", "H 1.659 1.293 -0.989"], "the products' complex": ["N 0.766 0.814 3.369", "Si 1.545 0.716 1.827", "N 3.153 0.208 2.197", "N 1.831 2.228 0.968", "N -2.104 0.414 1.213", "Si -2.537 1.996 0.706", "Si -3.071 -0.905 1.738", "O 0.805 -3.224 -1.807", "N -1.260 -1.736 -2.955", "C -1.423 -0.410 -2.344", "C -0.170 0.442 -2.484", "N 0.985 -0.112 -1.735", "O 0.619 -0.183 0.867", "O 3.158 1.772 -1.421", "O 0.293 -2.756 0.916", "H 1.166 1.401 4.098", "H -0.250 0.881 3.385", "H 3.289 -0.597 2.805", "H 3.859 0.214 1.463", "H 2.347 2.937 1.490", "H 0.984 2.671 0.607", "H -2.828 2.110 -0.752", "H -3.757 2.439 1.430", "H -1.419 2.931 0.996", "H -4.417 -0.394 2.104", "H -2.465 -1.574 2.919", "H -3.252 -1.955 0.696", "H 0.037 -2.749 -2.235", "H 0.650 -3.116 -0.841", "H -1.144 -1.646 -3.968", "H -2.109 -2.286 -2.816", "H -1.659 -0.544 -1.278", "H -2.257 0.161 -2.789", "H -0.363 1.449 -2.088", "H 0.116 0.541 -3.542", "H 1.219 -1.067 -2.036", "H 1.827 0.485 -1.845", "H 0.799 -0.147 -0.665", "H -1.095 0.181 1.066", "H 4.012 1.359 -1.226", "H 2.741 1.950 -0.522", "H 0.936 -3.143 1.528", "H 0.447 -1.755 0.962"], "saddle 4": ["N 1.609 -1.656 -0.946", "Si 0.539 -0.673 0.023", "N -0.508 -1.297 1.273", "N 0.001 0.843 -0.658", "N -1.244 -1.576 -1.471", "Si -2.702 -0.706 -1.483", "Si -1.232 -3.265 -1.621", "O 2.635 0.079 -2.827", "N 0.962 1.543 3.126", "C 0.116 2.689 2.768", "C -1.360 2.333 2.697", "N -1.674 1.324 1.652", "O -0.011 -0.669 -3.876", "O 1.763 -0.071 1.041", "O 3.562 1.427 -0.433", "H 2.406 -2.028 -0.429", "H 1.231 -2.389 -1.540", "H -0.022 -1.660 2.093", "H 0.617 1.100 3.981", "H -0.424 0.846 -1.580", "H 0.717 1.569 -0.630", "H -2.575 0.607 -2.183", "H -3.819 -1.425 -2.172", "H -3.241 -0.369 -0.127", "H -2.366 -3.814 -2.427", "H 0.015 -3.750 -2.289", "H -1.276 -4.008 -0.319", "H 2.323 -0.592 -2.146", "H 3.338 -0.368 -3.322", "H 1.904 1.875 3.346", "H -1.255 -1.934 1.010", "H 0.201 3.517 3.493", "H 0.450 3.079 1.792", "H -1.937 3.238 2.467", "H -1.716 1.935 3.659", "H -1.210 1.510 0.729", "H -1.336 0.350 1.859", "H -0.417 -0.995 -3.026", "H 0.880 -0.361 -3.622", "H 1.431 0.481 1.808", "H -2.685 1.260 1.492", "H 3.360 1.088 -1.328", "H 2.951 0.910 0.146"], "saddle 5": ["N 0.481 1.227 -0.449", "Si -0.955 0.526 0.247", "N -1.953 2.058 -0.213", "N -2.131 -0.497 -0.534", "N -1.092 0.687 2.014", "Si -2.338 -0.196 2.820", "Si -0.017 1.773 2.818", "O -2.217 2.501 -2.682", "N 2.413 -1.259 1.606", "C 3.175 -2.104 0.665", "C 3.005 -1.682 -0.796", "N 1.680 -2.028 -1.347", "O -1.255 -1.174 -3.211", "O 0.041 -1.110 0.476", "O 0.067 1.287 -3.328", "H 0.551 2.240 -0.521", "H 1.395 0.827 -0.255", "H -1.542 2.914 0.169", "H -2.892 2.018 0.191", "H -3.056 -0.128 -0.739", "H -2.191 -1.474 -0.258", "H -2.220 -1.662 2.603", "H -3.694 0.200 2.351", "H -2.265 0.063 4.280", "H -0.420 1.908 4.240", "H 1.397 1.315 2.785", "H -0.043 3.126 2.198", "H -2.102 2.261 -1.459", "H -2.973 1.978 -2.988", "H 0.864 -1.085 1.093", "H 2.827 -0.325 1.653", "H 4.254 -2.091 0.898", "H 2.833 -3.146 0.785", "H 3.816 -2.148 -1.381", "H 3.136 -0.591 -0.879", "H 1.601 -3.042 -1.456", "H 2.475 -1.644 2.551", "H -1.574 -0.981 -2.297", "H -0.733 -0.365 -3.416", "H 1.571 -1.632 -2.282", "H 0.524 -1.482 -0.364", "H 0.360 1.165 -2.395", "H -0.803 1.773 -3.194"], "intermediate 3": ["N 2.012 1.679 -0.285", "Si 0.693 0.268 0.127", "N -0.561 1.338 -0.373", "N 1.587 -0.813 -0.889", "N 1.031 0.365 1.866", "Si 1.716 -0.966 2.733", "Si 0.352 1.693 2.745", "O 0.681 -0.028 -3.583", "N -2.435 -1.741 -1.234", "C -3.594 -1.903 -0.331", "C -3.721 -0.778 0.697", "N -2.702 -0.852 1.764", "O 4.293 0.311 -2.496", "O -0.522 -1.113 0.408", "O 2.343 1.947 -3.034", "H 1.788 2.566 0.173", "H 2.938 1.415 0.061", "H -0.389 2.220 -0.844", "H -1.523 1.035 -0.482", "H 1.464 -1.815 -0.773", "H 2.532 -0.597 -1.201", "H 2.720 -0.489 3.720", "H 2.383 -1.898 1.794", "H 0.699 -1.741 3.500", "H 0.728 3.000 2.148", "H -1.131 1.651 2.841", "H 0.885 1.641 4.133", "H 1.275 0.781 -3.509", "H 0.828 -0.445 -2.706", "H -1.136 -1.406 -0.386", "H -2.600 -0.962 -1.878", "H -4.538 -1.951 -0.901", "H -3.485 -2.867 0.193", "H -4.740 -0.815 1.118", "H -3.617 0.197 0.193", "H -2.877 -1.665 2.361", "H -2.327 -2.573 -1.817", "H 4.754 0.693 -1.736", "H 3.567 0.989 -2.729", "H -2.763 -0.031 2.370", "H -1.290 -0.950 1.107", "H 2.116 1.879 -1.315", "H 2.566 2.735 -3.547"], "saddle 6": ["N 0.358 1.227 -0.548", "Si -0.966 0.383 0.204", "N -2.109 1.947 -0.187", "N -2.132 -0.602 -0.635", "N -1.101 0.614 1.960", "Si -0.192 1.892 2.695", "Si -1.804 -0.610 2.965", "O -2.517 2.338 -2.888", "N 2.249 -1.132 1.650", "C 3.128 -1.971 0.803", "C 3.059 -1.600 -0.679", "N 1.797 -2.020 -1.319", "O -1.201 -1.215 -3.302", "O 0.055 -1.123 0.426", "O -0.194 1.366 -3.434", "H 0.363 2.243 -0.606", "H 1.306 0.881 -0.421", "H -1.733 2.820 0.193", "H -3.028 1.835 0.249", "H -3.070 -0.250 -0.811", "H -2.179 -1.584 -0.373", "H -0.462 3.196 2.036", "H 1.277 1.667 2.645", "H -0.583 1.986 4.125", "H -2.575 0.014 4.072", "H -2.719 -1.461 2.169", "H -0.788 -1.497 3.595", "H -2.272 2.115 -1.228", "H -2.605 3.278 -3.099", "H 0.958 -1.072 1.090", "H 2.617 -0.179 1.710", "H 4.175 -1.888 1.135", "H 2.824 -3.022 0.936", "H 3.935 -2.047 -1.179", "H 3.151 -0.506 -0.787", "H 1.774 -3.039 -1.410", "H 2.225 -1.493 2.607", "H -1.540 -1.054 -2.388", "H -0.792 -0.342 -3.514", "H 1.741 -1.646 -2.268", "H 0.549 -1.497 -0.399", "H 0.136 1.249 -2.516", "H -1.114 1.800 -3.275"], "intermediate 4": ["N 0.051 -0.799 -2.063", "Si 0.445 -1.146 -0.423", "N 2.414 -0.970 -0.975", "N -1.496 -1.283 -0.031", "N 0.696 -2.872 -0.076", "Si 1.034 -3.338 1.552", "Si 0.533 -3.987 -1.386", "O 1.489 2.389 0.146", "N -2.513 1.472 0.006", "C -1.909 2.235 -1.089", "C -1.733 3.733 -0.837", "N -0.821 3.990 0.289", "O -0.911 0.732 2.651", "O 2.904 0.076 2.253", "O 0.706 -0.150 0.812", "H -0.898 -0.636 -2.383", "H 2.648 -0.007 -1.234", "H 2.702 -1.569 -1.753", "H 3.014 -1.205 -0.181", "H -2.000 -1.930 -0.642", "H -1.975 -0.354 -0.085", "H 0.013 -2.809 2.495", "H 2.358 -2.850 2.021", "H 1.034 -4.819 1.655", "H 0.798 -5.363 -0.893", "H -0.832 -3.969 -1.979", "H 1.494 -3.703 -2.485", "H -1.636 -1.622 0.924", "H -0.319 1.094 3.326", "H -3.473 1.779 0.175", "H -2.001 1.600 0.882", "H -0.925 1.793 -1.312", "H -2.530 2.100 -1.989", "H -2.726 4.199 -0.686", "H -1.296 4.189 -1.741", "H -1.276 3.762 1.176", "H 0.675 2.962 0.195", "H 0.731 -0.514 -2.761", "H -0.293 0.369 1.936", "H 3.173 0.995 2.113", "H 2.077 -0.031 1.691", "H -0.600 4.986 0.342", "H 1.174 1.474 0.363"], "saddle 7": ["N -0.908 -1.318 -0.172", "Si -1.230 0.273 -0.792", "N 0.587 0.771 -0.068", "N -3.009 -0.169 -1.261", "N -0.708 0.635 -2.448", "Si -0.050 -0.668 -3.377", "Si -0.838 2.258 -3.034", "O -1.267 1.536 2.842", "N 2.206 -1.071 3.265", "C 3.087 -0.297 2.375", "C 3.523 -1.101 1.156", "N 2.392 -1.567 0.341", "O -4.267 1.947 -0.818", "O -0.519 -1.149 2.736", "O -1.742 1.626 0.066", "H -1.542 -2.081 -0.398", "H 0.521 1.052 0.914", "H 0.983 1.571 -0.565", "H 1.286 -0.002 -0.087", "H -3.085 -0.546 -2.208", "H -3.749 0.875 -1.113", "H -1.012 -1.796 -3.491", "H 1.193 -1.215 -2.770", "H 0.272 -0.185 -4.742", "H -0.372 2.311 -4.442", "H -2.235 2.758 -2.980", "H -0.005 3.197 -2.234", "H -3.427 -0.870 -0.644", "H -2.692 1.874 -0.100", "H 2.077 -0.564 4.143", "H 2.657 -1.954 3.522", "H 2.544 0.607 2.058", "H 4.003 0.043 2.894", "H 4.163 -1.940 1.495", "H 4.156 -0.452 0.529", "H 1.888 -2.301 0.844", "H -0.991 0.590 2.888", "H 0.049 -1.659 -0.110", "H -4.980 1.745 -0.194", "H -0.703 -1.243 1.774", "H 0.479 -1.176 2.829", "H 2.742 -2.007 -0.512", "H -1.478 1.659 1.891"], "saddle 8": ["N 2.402 1.447 -0.596", "Si 1.095 0.194 -0.020", "N -0.174 1.192 -0.707", "N 1.907 -1.090 -0.880", "N 1.386 0.377 1.720", "Si 1.269 -1.011 2.759", "Si 1.825 1.877 2.463", "O 1.127 -0.569 -3.618", "N -1.789 -2.194 -1.370", "C -3.109 -2.155 -0.708", "C -3.423 -0.802 -0.068", "N -2.638 -0.544 1.155", "O -1.695 2.529 1.257", "O -0.228 -1.107 0.411", "O 2.425 1.726 -3.106", "H 2.230 2.401 -0.271", "H 3.344 1.210 -0.275", "H 0.102 1.910 -1.375", "H -1.002 0.721 -1.064", "H 1.729 -2.050 -0.598", "H 2.893 -0.979 -1.108", "H 2.099 -0.726 3.964", "H 1.812 -2.237 2.129", "H -0.103 -1.293 3.254", "H 1.300 3.026 1.686", "H 1.256 1.946 3.834", "H 3.298 2.062 2.585", "H 1.609 0.305 -3.552", "H 1.272 -0.920 -2.708", "H -0.673 -1.618 -0.380", "H -1.800 -1.608 -2.209", "H -3.919 -2.391 -1.420", "H -3.125 -2.939 0.067", "H -4.507 -0.767 0.140", "H -3.209 0.004 -0.789", "H -2.954 -1.154 1.913", "H -1.585 -3.143 -1.690", "H -1.237 3.349 1.491", "H -1.099 2.088 0.591", "H -2.779 0.418 1.472", "H -1.123 -0.781 0.857", "H 2.448 1.562 -1.829", "H 3.345 1.736 -3.406"], "saddle 9": ["N -0.162 -1.127 1.227", "Si -0.993 -0.984 -0.533", "N -1.317 -1.029 -2.282", "N 0.240 0.476 -0.811", "N -2.342 0.081 0.080", "Si -3.535 -0.669 1.082", "Si -2.774 1.631 -0.535", "O 1.728 -0.516 -4.365", "N 2.488 -0.001 1.550", "C 2.457 1.112 2.509", "C 1.805 2.365 1.938", "N 0.407 2.147 1.542", "O 0.798 -2.244 -0.889", "O 2.547 -0.798 -1.901", "O -1.780 -2.482 -0.132", "H -0.112 -2.106 1.512", "H 0.813 -0.737 1.292", "H -0.554 -0.778 -2.908", "H -1.741 -1.880 -2.648", "H 3.455 -1.074 -1.716", "H 0.318 1.089 0.041", "H -2.963 -1.332 2.282", "H -4.435 -1.633 0.395", "H -4.426 0.421 1.583", "H -2.788 2.678 0.526", "H -4.137 1.638 -1.140", "H -1.834 2.092 -1.584", "H -0.071 1.075 -1.578", "H 2.084 -0.647 -3.425", "H 2.966 0.281 0.691", "H 3.033 -0.775 1.934", "H 3.467 1.393 2.861", "H 1.892 0.781 3.399", "H 2.366 2.692 1.045", "H 1.910 3.168 2.691", "H -0.016 3.032 1.258", "H 1.123 -1.260 -4.503", "H -0.713 -0.640 1.937", "H 0.524 -2.902 -1.544", "H 1.192 0.158 -1.068", "H 1.598 -1.702 -1.337", "H -0.140 1.815 2.340", "H -2.382 -2.809 -0.813"]}, "run_times": ["search by a learned potential (OrbMol-v2) plus a model of solvation (43 atoms): 989 s on 32 vCPUs (AMD EPYC).", "convergence of saddles, with the descents to their ends, by B3LYP-D4 in C-PCM water, in PySCF, 15 runs (43 atoms): 757 to 2,842 s each on 16 vCPUs (AMD EPYC, Intel Xeon).", "relaxation of the lowest candidates by B3LYP-D4 in C-PCM water, in PySCF, 7 runs (43 atoms): 233 to 1,428 s each on 16 vCPUs (AMD EPYC).", "vibrations by B3LYP-D4 in C-PCM water, in PySCF, 30 runs (43 atoms): 937 to 1,691 s each on 32 vCPUs (AMD EPYC, Intel Xeon).", "def2-TZVPD single points in PySCF, in four functionals in SMD water, and in ωB97M-V also in C-PCM and a vacuum, 20 runs (43 atoms): 1,404 to 2,512 s each on 8 vCPUs (AMD EPYC, Intel Xeon).", "search by a learned potential (OrbMol-v2) plus a model of solvation, 4 runs (12 to 24 atoms): 99 to 1,442 s each on 16 vCPUs (AMD EPYC).", "relaxation of the lowest candidates by B3LYP-D4 in C-PCM water, in PySCF, 3 runs (19 to 24 atoms): 182 to 288 s each on 8 vCPUs (AMD EPYC, Intel Xeon).", "vibrations by B3LYP-D4 in C-PCM water, in PySCF, 3 runs (19 to 24 atoms): 234 to 399 s each on 16 vCPUs (AMD EPYC).", "def2-TZVPD single points in PySCF, in four functionals in SMD water, and in ωB97M-V also in C-PCM and a vacuum, 6 runs (3 to 24 atoms): 18 to 461 s each on 4 vCPUs (AMD EPYC, Intel Xeon).", "search by a learned potential (OrbMol-v2) plus a model of solvation, 2 runs (3 to 10 atoms): 10 to 133 s each on 4 vCPUs (AMD EPYC).", "relaxation of the lowest candidates by B3LYP-D4 in C-PCM water, in PySCF, 3 runs (3 to 12 atoms): 17 to 146 s each on 4 vCPUs (AMD EPYC).", "vibrations by B3LYP-D4 in C-PCM water, in PySCF, 3 runs (3 to 12 atoms): 7 to 191 s each on 4 vCPUs (AMD EPYC)."]}